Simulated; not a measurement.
{"material": "amorphous Ge₃₀Si₁₇S₃₀Te₂₃", "family": "selector and phase-change alloys", "design": {"base": "Ge", "second": "Si", "second_percent": 17, "third": "Te", "third_percent": 23, "fourth": "S", "fourth_percent": 30}, "nominal_atomic_percent": {"Ge": 30.0, "S": 30.0, "Si": 17.0, "Te": 23.0}, "method": "One cell of this glass, which learned potentials quenched from the melt and DFT then relaxed. One cell's values scatter about the glass's. The melts were cooled under a load, which was chosen to bring six trial glasses near their measured densities. So fast a quench leaves more disorder than a real glass has, and the composition may really crystallise or unmix. VASP then calculated the cells in r²SCAN+rVV10 at one k-point, without spin. A cell counts as relaxed if no force is over 0.15 eV/Å. A learned potential proposes how the ions follow a strain or a field, and directions in which it slides are pinned. That can leave one cell's modulus a fifth too high. The moduli are Voigt's averages, an upper bound. Neighbours are counted within 0.4 Å of the sum of their covalent radii but not across four-membered rings, and their means are over the atoms. The mean bond length averages each kind of bond's median. The formation energy is from the elements' crystals and molecules, whose runs had their own cutoff and k-meshes, with no correction. The electrons' responses are plain r²SCAN's. The spectrum is of independent electrons on a finer mesh, with the empty bands raised by HSE06's shift. Tauc's line is fitted where α is 100,000 to 400,000 per cm. The index is at 1550 nm, from that spectrum alone. The index leaves out the defects' absorption, below the Tauc gap or under 0.25 eV in r²SCAN. A nearly gapless cell's index can be a fifth from the others'.", "check_against_measurements": {"summary": "Against measurements on chalcogenide films and glasses, this method's mean error, and its root-mean-square error in a change, were: density 3% low and 4% (32 cases, and 1 with no value); Young's modulus 14% low and 20% (32 cases); index 7% high and 11% (18 cases); dielectric constant κ 4% high and 24% (8 cases, and 2 with no value); Tauc gap 22% low and 29% (27 cases). Over amorphous materials of all sorts, they were 1% high and 2% for 50 bond lengths, and 1% high and 13% for 53 coordination numbers. Between like materials the Tauc gap did no better than predicting no change. There were too few cases to judge dielectric constant κ. No formation energy or thermal conductivity was compared.", "properties": {"density": {"bar": "met", "least_change_taken_as_resolved": "10%"}, "Young's modulus": {"bar": "missed, with an error in a change of 20%, against a bar of 13% and 44% for predicting no change", "least_change_taken_as_resolved": "22%"}, "refractive index": {"bar": "missed, with an error in a change of 11%, against a bar of 3.5% and 22% for predicting no change", "least_change_taken_as_resolved": "13%"}, "mean bond length": {"bar": "missed, with an error in a change of 2.7% among films, against a bar of 2% and 22% for predicting no change", "least_change_taken_as_resolved": "4%"}, "mean coordination number": {"bar": "missed, with an error in a change of 13% (15% among films), against a bar of 10% and 69% for predicting no change", "least_change_taken_as_resolved": "17%"}}, "failed": {"Tauc gap, between like materials": "an error in a change of 29%, against a bar of 9% and 24% for predicting no change"}}, "atoms_in_the_cell": {"Ge": 30, "S": 30, "Si": 17, "Te": 23}, "density_g_per_cm3": 3.89, "youngs_modulus_gpa": 27.105, "mean_coordination": 2.9, "mean_bond_length_angstrom": 2.417, "formation_energy_ev_per_atom": -0.199, "bulk_modulus_gpa": 20.181, "shear_modulus_gpa": 10.62, "failures": [], "structure_from_the_learned_potential": {"cubic_cell_side_angstrom": 14.108, "positions_angstrom": {"Ge": [[3.599, 8.811, 5.902], [13.228, 1.82, 7.821], [12.688, 4.685, 4.157], [0.406, 10.14, 9.168], [11.784, 12.719, 8.787], [1.679, 5.134, 12.19], [11.594, 6.247, 5.819], [11.06, 8.28, 12.36], [11.539, 4.218, 2.024], [12.902, 3.216, 0.267], [11.819, 4.072, 12.329], [10.865, 2.085, 3.023], [8.389, 10.299, 2.888], [10.231, 5.909, 12.715], [8.976, 6.702, 9.109], [9.857, 10.703, 12.238], [0.276, 12.037, 5.315], [9.345, 5.64, 6.782], [6.0, 9.386, 3.378], [10.099, 11.217, 7.822], [6.762, 0.871, 2.988], [9.346, 9.985, 9.777], [13.505, 6.751, 7.499], [9.899, 13.84, 5.838], [3.167, 8.159, 10.291], [1.051, 5.216, 4.09], [11.678, 12.34, 11.238], [8.899, 1.433, 4.28], [13.794, 4.027, 10.88], [11.298, 10.172, 5.979]], "S": [[8.326, 6.436, 2.043], [7.956, 10.059, 0.59], [7.421, 12.521, 2.676], [3.118, 0.128, 10.159], [6.457, 12.874, 10.445], [7.289, 7.496, 12.415], [1.012, 10.441, 0.912], [8.389, 13.421, 13.465], [6.031, 3.728, 3.142], [5.106, 5.533, 0.568], [11.916, 10.958, 0.72], [4.544, 6.631, 9.347], [5.507, 1.669, 8.596], [5.713, 1.38, 12.223], [6.857, 4.351, 10.747], [3.458, 13.419, 6.863], [6.141, 0.552, 5.195], [4.705, 4.127, 6.349], [3.444, 3.822, 11.258], [0.039, 13.824, 0.976], [5.32, 10.79, 5.161], [2.198, 2.495, 7.54], [2.165, 10.069, 4.475], [13.216, 8.072, 13.142], [8.183, 3.593, 0.467], [10.772, 0.419, 1.488], [2.233, 3.266, 3.862], [4.513, 10.331, 1.922], [8.479, 12.338, 6.742], [5.364, 12.356, 13.806]], "Si": [[5.218, 0.512, 10.345], [7.27, 12.051, 0.613], [3.779, 11.208, 3.703], [6.909, 4.924, 1.532], [3.507, 0.941, 8.24], [6.516, 13.535, 12.477], [8.244, 5.912, 11.303], [6.435, 4.399, 5.145], [11.934, 0.516, 12.04], [5.352, 6.672, 12.829], [4.031, 0.506, 5.17], [13.787, 11.916, 0.124], [12.447, 0.849, 0.231], [4.908, 5.307, 10.998], [3.245, 2.705, 5.63], [9.636, 5.19, 0.831], [13.289, 9.297, 0.774]], "Te": [[3.087, 13.573, 3.1], [4.617, 7.194, 3.838], [7.382, 8.731, 8.622], [1.768, 6.193, 6.379], [1.336, 3.258, 0.008], [0.073, 11.828, 11.755], [1.666, 6.786, 2.097], [12.441, 4.469, 8.624], [3.102, 10.365, 8.957], [0.103, 13.08, 7.847], [11.601, 12.309, 4.455], [11.249, 8.047, 9.613], [0.676, 7.462, 9.977], [7.162, 6.722, 5.589], [3.683, 8.527, 12.849], [13.242, 7.865, 2.838], [10.617, 0.905, 8.154], [8.336, 3.105, 6.335], [13.967, 1.386, 10.712], [10.411, 8.247, 4.467], [10.097, 2.194, 11.662], [12.898, 2.105, 4.734], [13.77, 9.567, 6.445]]}}, "structure_relaxed_by_dft": {"cubic_cell_side_angstrom": 14.09, "positions_angstrom": {"Ge": [[3.557, 8.833, 5.898], [13.127, 1.881, 7.824], [12.608, 4.689, 4.163], [0.398, 9.993, 9.179], [11.801, 12.68, 8.7], [1.789, 5.03, 12.223], [11.461, 6.234, 5.788], [11.115, 8.217, 12.471], [11.573, 4.237, 1.964], [12.952, 3.153, 0.24], [11.905, 4.015, 12.261], [10.788, 2.136, 2.946], [8.381, 10.395, 3.084], [10.302, 5.839, 12.68], [9.008, 6.79, 9.099], [10.005, 10.707, 12.422], [0.246, 11.984, 5.232], [9.219, 5.703, 6.772], [5.997, 9.392, 3.413], [10.037, 11.203, 7.771], [6.625, 0.907, 2.972], [9.223, 10.179, 9.843], [13.295, 6.742, 7.501], [9.817, 13.887, 5.793], [3.23, 8.101, 10.301], [0.981, 5.222, 4.144], [11.707, 12.311, 11.173], [8.812, 1.501, 4.212], [13.827, 4.066, 10.706], [11.241, 10.193, 5.903]], "S": [[8.347, 6.381, 2.045], [8.192, 10.037, 0.747], [7.513, 12.619, 2.623], [3.147, 0.144, 10.206], [6.45, 12.793, 10.353], [7.382, 7.5, 12.446], [1.023, 10.412, 0.923], [8.521, 13.249, 13.305], [5.95, 3.769, 3.151], [5.136, 5.552, 0.578], [11.908, 10.858, 0.605], [4.594, 6.551, 9.341], [5.523, 1.685, 8.613], [5.84, 1.29, 12.224], [6.984, 4.331, 10.766], [3.444, 13.431, 6.911], [6.108, 0.531, 5.211], [4.629, 4.172, 6.351], [3.613, 3.764, 11.352], [14.015, 13.737, 1.081], [5.285, 10.817, 5.21], [2.186, 2.515, 7.607], [2.125, 10.183, 4.484], [13.346, 8.027, 13.041], [8.17, 3.549, 0.472], [10.647, 0.45, 1.425], [2.128, 3.24, 3.92], [4.525, 10.383, 1.96], [8.424, 12.376, 6.718], [5.503, 12.21, 13.745]], "Si": [[5.26, 0.493, 10.342], [7.405, 11.991, 0.6], [3.789, 11.254, 3.731], [6.915, 4.889, 1.539], [3.515, 0.971, 8.293], [6.608, 13.4, 12.388], [8.325, 5.938, 11.282], [6.351, 4.468, 5.144], [11.926, 0.498, 12.002], [5.446, 6.662, 12.824], [4.008, 0.538, 5.223], [13.78, 11.87, 0.11], [12.387, 0.813, 0.229], [5.031, 5.282, 11.004], [3.191, 2.727, 5.671], [9.632, 5.135, 0.801], [13.331, 9.219, 0.702]], "Te": [[3.097, 13.638, 3.123], [4.521, 7.257, 3.796], [7.345, 8.785, 8.662], [1.675, 6.249, 6.417], [1.409, 3.006, 13.952], [0.154, 11.85, 11.73], [1.4, 6.508, 1.922], [12.142, 4.468, 8.645], [3.107, 10.335, 9.005], [0.116, 13.106, 7.766], [11.483, 12.351, 4.386], [11.193, 8.281, 9.712], [0.791, 7.339, 9.892], [7.015, 6.807, 5.71], [3.719, 8.455, 12.872], [13.104, 7.796, 2.773], [10.557, 0.885, 8.153], [8.252, 3.153, 6.297], [13.944, 1.397, 10.617], [10.319, 8.272, 4.391], [10.097, 2.183, 11.658], [12.788, 2.07, 4.695], [13.709, 9.542, 6.337]]}}, "run_times": ["melt and quench on a learned NEP in LAMMPS, and an anneal on PET-MAD-S 1.6, 6 runs (100 atoms): 1,323 to 1,608 s each on 4 vCPUs (AMD EPYC).", "r²SCAN+rVV10 relaxation in VASP, 6 runs (100 atoms): 512 to 960 s each on 16 vCPUs (AMD EPYC, Intel Xeon).", "r²SCAN response to a field in VASP, 4 runs (100 atoms): 2,075 to 3,608 s each on 16 vCPUs (AMD EPYC, Intel Xeon).", "r²SCAN+rVV10 force constants in VASP, 4 runs (100 atoms): 386 to 826 s each on 16 vCPUs (AMD EPYC, Intel Xeon).", "r²SCAN+rVV10 elastic constants in VASP, 6 runs (100 atoms): 671 to 1,680 s each on 16 vCPUs (AMD EPYC, Intel Xeon).", "HSE06 levels in VASP, 4 runs (100 atoms): 147 to 284 s each on 16 vCPUs (AMD EPYC, Intel Xeon).", "r²SCAN optical spectrum in VASP, 4 runs (100 atoms): 436 to 946 s each on 16 vCPUs (AMD EPYC, Intel Xeon)."]}